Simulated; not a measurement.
{"title": "A matched pair for the selective deposition of Mo: MoO₂Cl₂, with PhPO₃H₂ as the inhibitor, on Mo(110) and on SiO₂", "precursor": "MoO₂Cl₂ [dichlorodioxomolybdenum]", "inhibitor": "PhPO₃H₂ [phenylphosphonic acid]", "series": ["Selective deposition: MoO₂Cl₂ [dichlorodioxomolybdenum], after each inhibitor, on two surfaces. The first is bare Mo(110), and the second is amorphous SiO₂ with 4.1 OH per nm²"], "method": "Plane-wave PAW DFT, on periodic slabs. Learned potentials quenched any glass and proposed the poses and paths, and r²SCAN+rVV10 refined the lowest, so it gives the structures, bond lengths and charges. The other functionals' energies are single points on those structures, with hybrids only where the slab has a gap. A lower pose or path may exist, and only a few sorts of first reaction were searched. On a layer those were up to three sorts at what is left of the surface, and one attack on the inhibitor.", "known_errors": "Such calculations failed our test of whether they predict a measured selectivity. A kinetic rule, which we fixed beforehand, turned their energies into a call of growth on one surface, on the other, or with no selectivity. It was right for 22 of 50 published cases (44%), where always saying “no selectivity” is right for 25. Of the 25 selective cases it got 6 and had 3 backwards, and it called 9 of the other 25 selective. Where all the functionals agreed it was right for 19 of 38. On 24 further cases it got 11, as does that same guess. This tests the slabs, the energies and that rule together, and says nothing of any one energy's accuracy. The simpler comparisons of rates that are given here weren't tested themselves, and neither they nor the methods' agreement should be read as a forecast of whether or where a film grows. Each surface is one small, ideal patch, which is taken to stay as it is. A rate is that of the most reactive site that was found, however scarce, so a face with few such sites can seem as reactive as one with many. Steps, grain boundaries, dirt, later reactions, the precursor's decomposition in the gas and the growth of nuclei are left out, so a ratio of first steps' rates isn't a film's selectivity. This method's transition states missed our check against measurements: r²SCAN+rVV10 put 18 of 19, mostly of small molecules on silicon and metals, lower against the gas than experiments do, and was off by 0.38 eV on average (76% of their mean size, or 3.7 decades in a rate at 250 °C), and rev-vdW-DF2 by 0.30 eV (59%). A second check judged r²SCAN+rVV10's mean errors by pass marks that we fixed beforehand. Its measurements are mostly of small molecules, and its desorptions mostly of weakly bound ones, near 200 K. The 55 free-energy barriers to desorption from metals were 22% off, mostly too high, which passes, but is no better than guessing one value for all (rev-vdW-DF2 was 30% off, mostly too low, and misses). Without Au and Ag r²SCAN+rVV10's error is 32%, which would miss. The 31 on bare oxides and graphite were 18% off, which passes (rev-vdW-DF2 was 29% off, and misses). The 20 prefactors of desorption were 1.5 decades off, mostly too high, which only just passes, but is no better than guessing one value for all. The 16 free-energy barriers to a first reaction on metals were 26% off, mostly too low, which misses (rev-vdW-DF2 was 26% off, mostly too low, and misses). The 14 free-energy barriers to a layer's decomposition on metals were 51% off, mostly too high, which misses, and is no better than guessing one value for all (rev-vdW-DF2 was 50% off, and misses). The worst was four times too high, in a perfect layer that left its fragments no free site, and 3 more layers gave no value. The 10 chances that a precursor reacts at a collision were 4.2 decades off, too high in 8, which misses, and is no better than guessing one value for all (rev-vdW-DF2 was 4.0 decades off, too high in 8, and misses). About half of those references are our estimates from the dose that saturates a face, whereas the calculation is for its best site. The 12 chances that H₂ or CH₄ reacts at a collision with a metal were 1.6 decades off, too high in 12, which passes (rev-vdW-DF2 was 1.0 decades off, too high in 10, and passes). The 43 full layers' densities were 27% off, which misses. On metals the outcome was right for 42 of 43 molecules that react on heating, and 18 of 27 that leave whole, which misses. Another 5 of its slowest cases hadn't ended. No rate was checked for a precursor of Mo, Ru or Hf, on a native oxide, or for any precursor on a layer. The SiO₂ slab isn't in its lowest form. The values here count from the slab as it was prepared, unless they say otherwise.", "definitions": "Energies are electronic ones, in eV, with no zero-point term. A binding energy, a top and a reaction energy count from the surface and the molecule apart, and are negative where they lie lower. A reaction's top is its highest saddle, or what stands in for one, and its products may lie higher still. Its barrier is that top above the whole molecule's bound state, as it's given. No barrier was searched between that state and the gas or a path's start, so the desorption barrier is taken as the binding's size. A reaction's values are those of the site where its path was followed, and its product may lie lower at another. A table of the fastest reaction's rates takes each method's own fastest at each temperature. But on a layer each reaction's way in from the gas was followed too, and gives the top where it's the harder step. A layer's loss counts from the intact layer, with any co-reactant apart. It's that of one of the better-held molecules, so a weaker one may go sooner, and the last ones later. A method that has no value for it is given r²SCAN+rVV10's in the fates. Those and the uptakes are a freshly dosed layer's, before any co-reactant. A star marks what is bound to the surface, and ·H a molecule or ligand that has taken up a hydrogen.", "rates": {"about": "Rates are by transition-state theory, from each named method's energies on r²SCAN+rVV10's structures, with a value for each temperature. The spread is the range of the methods' logarithms. rev-vdW-DF2 and optB88-vdW are close kin, so their agreement shows little. Gases are ideal, with their translation, rigid rotation, symmetry number and spin. Calculated vibrations are r²SCAN+rVV10's harmonic ones, of the whole molecule and of the surface's light atoms that it engages. A small imaginary one counts as real, and any under 50 cm⁻¹ is raised to that. Vibrations from the clean face are r²SCAN+rVV10's harmonic ones for the same sort of state without the inhibitor, so they leave out any entropy that crowding takes. Estimated vibrations come from a rule of ours, which turns a gas's rigid motions into soft vibrations and is fitted to calculated ones, so their prefactors are only typical ones. On 919 calculated states, most of them outside that fit, it misses the free energy's thermal part by 12% on average (about 13-fold in a rate at 280 °C), and by far more with bulky ligands, so it's shifted to match a like calculated state where there is one. Every site is taken to cover 0.2 nm², to match the calculated one, to ignore its neighbours and to trap each molecule that strikes it while it's empty. Desorption follows from that by detailed balance. “At once” marks a constant over kT/h, about 10¹³ s⁻¹, where this theory fails and no spread is given. A reaction's rate is how fast an unreacted site is converted for good, if that were its only reaction. A product can fall back until its by-product leaves, or until a further step uses it up, which is assumed to take a second. Only the time that a site spends unreacted is counted, so a rate can exceed that step's. A reaction with no barrier, whose product lies below the bound molecule, is taken straight from the gas, with no wait as that molecule, so its rate is an upper limit. A layer's group that leaves as a molecule counts as lost only once it's in the gas. An H atom that splits off an arriving molecule on a metal is assumed not to return. The rate includes the wait for a molecule, so it can't exceed the collisions, and methods that all reach that limit may still differ on the barrier. Tunnelling, other conformers and a weakly bound molecule's free gliding are left out, so the spread isn't the whole error. These are single steps on an ideal face, and not rates of growth.", "celsius": [250, 400, 550], "pressures_Pa": {"precursor": 10, "inhibitor": 100}}, "surfaces": {"Mo(110)": {"is": "bare Mo(110)", "work_function_eV": {"r²SCAN+rVV10": 4.74}}, "SiO₂": {"is": "amorphous SiO₂ with 4.1 OH per nm²", "note": "This is one patch of 1.5 nm² of one glass, whose sites differ from each other and from other patches'. It has strained small rings, and hollows about 5 Å deep.", "slab's_band_edges_from_the_vacuum_eV": {"r²SCAN+rVV10": {"highest_filled": -8.15, "lowest_empty": -1.93}, "HSE06-D3(BJ)": {"highest_filled": -9.09, "lowest_empty": -1.75}}}}, "precursor_on_the_clean_surfaces": {"Mo(110)": {"cell": "1.12 nm², 64 atoms before the gas, 3×3 k-points and 540 eV", "doubts": ["Some of these results are doubtful; see the notes after them."], "whole_molecule": {"held_by": "4 bonds between its Mo and the face's Mo, 4 bonds between its O and the face's Mo and 5 bonds between its Cl and the face's Mo", "shortest_distances_Å": {"its Mo to the face's Mo": 2.39, "its O to the face's Mo": 1.91, "its Cl to the face's Mo": 2.51}, "its_most_stretched_bond": "Mo–Cl, by 27%", "bader_charge_of_the_bound_molecule_e": -2.42, "binding_energy_eV": {"r²SCAN+rVV10": -5.06, "rev-vdW-DF2": -4.54, "optB88-vdW": -4.52, "spread": "0.54 eV (11%)"}, "vibrations": "calculated", "desorption": {"log10_prefactor_per_second_at_400_C": 17.6, "log10_rate_constant_per_second": {"r²SCAN+rVV10": [-30.1, -19.5, -12.7], "rev-vdW-DF2": [-25.1, -15.5, -9.5], "optB88-vdW": [-24.9, -15.4, -9.4], "spread": [5.2, 4.1, 3.3]}}}, "fastest_reaction_by_r²SCAN+rVV10_at_400_C": {"equation": "MoO₂Cl₂ → MoO₂Cl* + Cl*", "doubts": ["Some of these results are doubtful; see the notes after them."], "sort": "scission of its Mo–Cl bond", "bader_charge_of_the_gas's_atoms_at_its_end_e": -2.71, "reaction_energy_eV": {"r²SCAN+rVV10": -5.98, "rev-vdW-DF2": -5.35, "optB88-vdW": -5.3, "spread": "0.68 eV (11%)"}, "vibrations": "calculated", "notes_on_the_results": {"doubts": ["No barrier was found on the path to its product, so its rate is an upper limit.", "Its reaction energy is that of a lower form of the product, to which no way was calculated."]}}, "log10_rate_of_the_fastest_reaction_per_site_per_second": {"r²SCAN+rVV10": [4.2, 4.2, 4.1], "rev-vdW-DF2": [4.2, 4.2, 4.1], "optB88-vdW": [4.2, 4.2, 4.1], "spread": [0.0, 0.0, 0.0]}, "other_reactions": [{"equation": "MoO₂Cl₂ → MoOCl* + O* + Cl*, in which further bonds part too", "doubts": ["Some of these results are doubtful; see the notes after them."], "r²SCAN+rVV10": {"top_eV": -5.16, "reaction_energy_eV": -6.15}, "notes_on_the_results": {"doubts": ["Another proposed path, which might be lower, came to nothing in DFT.", "One of its bonds parts where no saddle was located, so its saddle is that of another stage.", "Bonds other than its own changed too, and the energies include that."]}}], "notes_on_the_results": {"doubts": ["The bound molecule has a bond far longer than in the gas (Mo–Cl, by 27%), so it's only loosely called whole.", "The single point of the bound molecule has a force of 0.18 eV/Å, where the run that made its structure had 0.02. That run had no spin, and the single point has moments."]}}, "SiO₂": "It isn't given here."}, "inhibitor_on_the_clean_surfaces": {"Mo(110)": {"cell": "1.12 nm², 64 atoms before the gas, 3×3 k-points and 540 eV", "whole_molecule": {"held_by": "10 bonds between its C and the face's Mo, 2 bonds between its O and the face's Mo and 1 bond between its P and the face's Mo", "shortest_distances_Å": {"its C to the face's Mo": 2.18, "its O to the face's Mo": 2.19, "its P to the face's Mo": 3.09}, "its_most_stretched_bond": "C–C, by 6%", "bader_charge_of_the_bound_molecule_e": -1.41, "binding_energy_eV": {"r²SCAN+rVV10": -4.26, "rev-vdW-DF2": -3.79, "optB88-vdW": -3.56, "spread": "0.70 eV (16%)"}, "vibrations": "calculated", "desorption": {"log10_prefactor_per_second_at_400_C": 19.7, "log10_rate_constant_per_second": {"r²SCAN+rVV10": [-21.4, -12.2, -6.4], "rev-vdW-DF2": [-16.8, -8.6, -3.5], "optB88-vdW": [-14.6, -6.9, -2.1], "spread": [6.8, 5.3, 4.3]}}}, "fastest_reaction_by_r²SCAN+rVV10_at_400_C": {"equation": "PhPO₃H₂ → C₆H₆O₃P* + H*, by O–H scission", "sort": "scission of its O–H bond", "lengths_at_its_top_Å": {"O–H, parting": 1.18}, "bader_charge_of_the_gas's_atoms_at_its_end_e": -2.36, "barrier_eV": {"r²SCAN+rVV10": 0.13, "rev-vdW-DF2": 0.09, "optB88-vdW": 0.1, "spread": "0.04 eV (31%)"}, "top_eV": {"r²SCAN+rVV10": -4.13, "rev-vdW-DF2": -3.71, "optB88-vdW": -3.46, "spread": "0.67 eV (16%)"}, "reaction_energy_eV": {"r²SCAN+rVV10": -6.14, "rev-vdW-DF2": -5.56, "optB88-vdW": -5.36, "spread": "0.78 eV (13%)"}, "vibrations": "calculated"}, "log10_rate_of_the_fastest_reaction_per_site_per_second": {"r²SCAN+rVV10": [5.3, 5.2, 5.2], "rev-vdW-DF2": [5.3, 5.2, 5.2], "optB88-vdW": [5.3, 5.2, 5.2], "spread": [0.0, 0.0, 0.0]}, "other_reactions": [{"equation": "PhPO₃H₂ → C₆H₆O₃P* + H*, by C–H scission", "r²SCAN+rVV10": {"top_eV": -3.31, "reaction_energy_eV": -4.39}}]}, "SiO₂": {"cell": "1.45 nm², 101 atoms before the gas, 1×1 k-points and 540 eV", "whole_molecule": {"held_by": "2 hydrogen bonds between its O and the face's H and 1 hydrogen bond between its H and the face's O", "shortest_distances_Å": {"its O to the face's H": 1.65, "its H to the face's O": 1.83}, "bader_charge_of_the_bound_molecule_e": 0.06, "binding_energy_eV": {"r²SCAN+rVV10": -1.68, "rev-vdW-DF2": -1.58, "optB88-vdW": -1.89, "HSE06-D3(BJ)": -1.85, "ωB97M-V": -1.7, "spread": "0.31 eV (18%)"}, "vibrations": "calculated", "desorption": {"log10_prefactor_per_second_at_400_C": 19.7, "log10_rate_constant_per_second": {"r²SCAN+rVV10": [4.5, 7.9, 10.0], "rev-vdW-DF2": [5.5, 8.7, 10.7], "optB88-vdW": [2.5, 6.3, 8.7], "HSE06-D3(BJ)": [2.9, 6.6, 9.0], "ωB97M-V": [4.3, 7.8, 9.9], "spread": [3.0, 2.4, 2.0]}}}, "fastest_reaction_by_r²SCAN+rVV10_at_400_C": {"equation": "OH* + PhPO₃H₂ → C₆H₆O₃P* + H₂O", "sort": "condensation of its O–H with the face's O–H group", "lengths_at_its_top_Å": {"O–H, parting": 1.24, "Si–O, parting": 1.81, "H–O, forming": 1.17, "Si–O, forming": 1.78}, "barrier_eV": {"r²SCAN+rVV10": 0.82, "rev-vdW-DF2": 0.83, "optB88-vdW": 0.91, "HSE06-D3(BJ)": 0.9, "ωB97M-V": 0.9, "spread": "0.09 eV (11%)"}, "top_eV": {"r²SCAN+rVV10": -0.86, "rev-vdW-DF2": -0.75, "optB88-vdW": -0.98, "HSE06-D3(BJ)": -0.94, "ωB97M-V": -0.79, "spread": "0.23 eV (27%)"}, "reaction_energy_with_the_by_product_in_the_gas_eV": {"r²SCAN+rVV10": -0.62, "rev-vdW-DF2": -0.54, "optB88-vdW": -0.76, "HSE06-D3(BJ)": -0.76, "ωB97M-V": -0.68, "spread": "0.22 eV (35%)"}, "desorption_barrier_of_the_by_product_eV": {"r²SCAN+rVV10": 0.7, "rev-vdW-DF2": 0.63, "optB88-vdW": 0.66, "HSE06-D3(BJ)": 0.65, "ωB97M-V": 0.66, "spread": "0.07 eV (10%)"}, "vibrations": "calculated", "log10_prefactor_per_second_at_400_C": 12.4}, "log10_rate_of_the_fastest_reaction_per_site_per_second": {"r²SCAN+rVV10": [4.9, 4.1, 3.0], "rev-vdW-DF2": [4.6, 3.3, 2.3], "optB88-vdW": [4.3, 4.8, 3.7], "HSE06-D3(BJ)": [4.3, 4.6, 3.5], "ωB97M-V": [4.3, 3.6, 2.6], "spread": [0.6, 1.5, 1.4]}, "other_reactions": [{"equation": "PhPO₃H₂ → C₆H₆O₃P* + H*, by O–H scission, opening one of the face's Si–O bonds", "doubts": ["Some of these results are doubtful; see the notes after them."], "r²SCAN+rVV10": {"top_eV": -0.43, "reaction_energy_eV": -1.33}, "notes_on_the_results": {"doubts": ["At 400 °C its product mostly falls back.", "Its reaction energy is that of a lower form of the product, to which no way was calculated."]}}]}}, "inhibitor_layers": {"Mo(110)": {"form": "a layer of PC₆H₆O₃ from PhPO₃H₂, held by C–Mo and O–Mo bonds (PhPO₃H₂ → PC₆H₆O₃* + ½ H₂)", "molecules_in_the_cell": 3, "molecules_per_nm2": 2.0, "height_Å": 4.6, "bonds_to_the_face": {"O–Mo": {"for_each_molecule": 2.7, "mean_Å": 2.24}, "P–Mo": {"for_each_molecule": 1.0, "mean_Å": 3.06}, "C–Mo": {"for_each_molecule": 10.0, "mean_Å": 2.45}}, "share_of_the_face_hidden_from_above": 0.89, "widest_opening_from_above_Å": 1.1, "widest_opening_with_one_missing_Å": 6.9, "energy_of_adding_the_first_eV": {"r²SCAN+rVV10": -5.24, "rev-vdW-DF2": -4.84, "optB88-vdW": -4.67, "spread": "0.57 eV (11%)"}}, "SiO₂": {"form": "a layer of PC₆H₆O₃ from PhPO₃H₂, held by O–Si bonds, in place of some of the face's OH (PhPO₃H₂ + OH* → PC₆H₆O₃* + H₂O)", "molecules_in_the_cell": 5, "molecules_per_nm2": 3.4, "height_Å": 4.3, "bonds_to_the_face": {"O–Si": {"for_each_molecule": 1.0, "mean_Å": 1.62}}, "hydrogen_bonds": {"the face's O–H to its O": {"for_each_molecule": 0.2, "mean_Å": 1.66}}, "share_of_the_face_hidden_from_above": 0.96, "widest_opening_from_above_Å": 1.3, "widest_opening_with_one_missing_Å": 2.3, "face's_protons_left_in_the_cell": {"O–H": 1}, "energy_of_adding_the_first_eV": {"r²SCAN+rVV10": -0.96, "rev-vdW-DF2": -0.91, "optB88-vdW": -1.02, "HSE06-D3(BJ)": -1.08, "ωB97M-V": -0.93, "spread": "0.17 eV (18%)"}, "loss_by_heat": {"equation": "C₆H₆O₃P* + H* → PhPO₃H₂", "doubts": ["Some of these results are doubtful; see the notes after them."], "vibrations": "estimated", "notes_on_the_results": {"doubts": ["Its saddle is very loose, or another motion's.", "The layer is crowded, in that its weakest molecule gains 0.4 eV less than a lone one in r²SCAN+rVV10. Any one molecule's loss can relieve that, so a fast loss may only thin the layer."]}}}}, "precursor_on_a_full_layer": {"Mo(110)": {"cell": "1.54 nm², with 136 atoms in the slab and its layer, 2×2 k-points and a cutoff of 540 eV", "not_searched": ["No further reaction was searched, since in the learned potential the precursor reacts freely with the face itself."], "whole_molecule": {"held_by": "bonding of its O to the face's Mo, bonding of its Mo to an inhibitor's O, hydrogen bonding of its Cl to an inhibitor's H and hydrogen bonding of its O to an inhibitor's H", "shortest_distances_Å": {"its Mo to an inhibitor's O": 2.17, "its O to the face's Mo": 2.04}, "height_of_its_Mo_above_the_undisturbed_layer's_highest_heavy_atom_Å": -0.8, "bader_charge_of_the_bound_molecule_e": -0.84, "binding_energy_eV": {"r²SCAN+rVV10": -2.62, "rev-vdW-DF2": -2.06, "optB88-vdW": -2.31, "spread": "0.56 eV (21%)"}, "vibrations": "estimated", "desorption": {"log10_prefactor_per_second_at_400_C": 18.2, "log10_rate_constant_per_second": {"r²SCAN+rVV10": [-6.0, -0.6, 2.8], "rev-vdW-DF2": [-0.6, 3.6, 6.2], "optB88-vdW": [-3.0, 1.7, 4.7], "spread": [5.4, 4.2, 3.4]}}}, "fastest_reaction_by_r²SCAN+rVV10_at_400_C": {"equation": "MoO₂Cl₂ → MoO₂Cl* + Cl*, where the product has changes beyond this equation (1 O–H bond formed with the surface's H)", "doubts": ["Some of these results are doubtful; see the notes after them."], "sort": "scission of its Mo–Cl bond", "lengths_at_its_top_Å": {"Mo–Cl, parting": 2.99}, "barrier_eV": {"r²SCAN+rVV10": 0.92, "rev-vdW-DF2": 0.83, "optB88-vdW": 1.1, "spread": "0.27 eV (29%)"}, "top_eV": {"r²SCAN+rVV10": -1.7, "rev-vdW-DF2": -1.23, "optB88-vdW": -1.21, "spread": "0.49 eV (29%)"}, "reaction_energy_eV": {"r²SCAN+rVV10": -2.07, "rev-vdW-DF2": -1.59, "optB88-vdW": -1.57, "spread": "0.50 eV (24%)"}, "vibrations": "from the clean face and estimated", "log10_prefactor_per_second_at_400_C": 13.2, "notes_on_the_results": {"doubts": ["By r²SCAN+rVV10 at 400 °C its product mostly falls back, so its rate rests on the assumed further step, and would be higher if that is quicker.", "Its saddle wasn't followed down to the reactants and the products.", "Other bonds changed too, or an inhibitor was pushed up, and the energies include that."]}}, "log10_rate_of_the_fastest_reaction_per_site_per_second": {"r²SCAN+rVV10": [-5.3, -4.1, -3.4], "rev-vdW-DF2": [-4.5, -3.6, -5.0], "optB88-vdW": [-7.1, -5.5, -5.2], "spread": [2.6, 1.9, 1.8]}}, "SiO₂": {"cell": "1.45 nm², with 171 atoms in the slab and its layer, 1×1 k-points and a cutoff of 540 eV", "doubts": ["Some of these results are doubtful; see the notes after them."], "whole_molecule": {"held_by": "bonding of its Mo to an inhibitor's O and hydrogen bonding of its Cl to an inhibitor's H", "shortest_distances_Å": {"its Cl to an inhibitor's H": 2.03, "its Mo to an inhibitor's O": 2.07}, "height_of_its_Mo_above_the_undisturbed_layer's_highest_heavy_atom_Å": -1.6, "bader_charge_of_the_bound_molecule_e": -0.15, "binding_energy_eV": {"r²SCAN+rVV10": -1.12, "rev-vdW-DF2": -0.91, "optB88-vdW": -1.16, "HSE06-D3(BJ)": -1.22, "ωB97M-V": -1.26, "spread": "0.35 eV (31%)"}, "vibrations": "estimated", "desorption": {"log10_prefactor_per_second_at_400_C": 17.9, "log10_rate_constant_per_second": {"r²SCAN+rVV10": [8.0, 10.3, 11.6], "rev-vdW-DF2": [10.1, 11.8, 12.9], "optB88-vdW": [7.6, 9.9, 11.4], "HSE06-D3(BJ)": [7.0, 9.5, 11.0], "ωB97M-V": [6.6, 9.2, 10.8], "spread": [3.5, 2.6, 2.1]}}}, "fastest_reaction_by_r²SCAN+rVV10_at_400_C": {"equation": "[C₆H₅O₃P]H* + MoO₂Cl₂ → [C₆H₅O₃P]MoO₂Cl* + HCl, where the inhibitor's group is in square brackets", "sort": "an attack at the inhibitor's own O–H, with the precursor bonding to that group's free O", "lengths_at_its_top_Å": {"O–H, parting": 1.02, "H–Cl, forming": 3.74, "Mo–O, forming": 3.14}, "barrier_eV": {"r²SCAN+rVV10": 1.16, "rev-vdW-DF2": 1.09, "optB88-vdW": 1.1, "HSE06-D3(BJ)": 1.27, "ωB97M-V": 1.22, "spread": "0.18 eV (16%)"}, "top_eV": {"r²SCAN+rVV10": 0.04, "rev-vdW-DF2": 0.18, "optB88-vdW": -0.06, "HSE06-D3(BJ)": 0.05, "ωB97M-V": -0.04, "spread": "0.24 eV"}, "reaction_energy_with_the_by_product_in_the_gas_eV": {"r²SCAN+rVV10": -0.36, "rev-vdW-DF2": -0.2, "optB88-vdW": -0.43, "HSE06-D3(BJ)": -0.39, "ωB97M-V": -0.58, "spread": "0.38 eV (106%)"}, "vibrations": "calculated and estimated", "log10_prefactor_per_second_at_400_C": 13.2, "notes_on_the_results": {"doubts": ["In DFT its products didn't keep the equation's bonds while they lay together on the surface, so only their energy apart is given."]}}, "log10_rate_of_the_fastest_reaction_per_site_per_second": {"r²SCAN+rVV10": [-2.3, -2.0, -1.7], "rev-vdW-DF2": [-3.7, -3.0, -2.6], "optB88-vdW": [-1.3, -1.2, -1.1], "HSE06-D3(BJ)": [-2.4, -2.0, -1.8], "ωB97M-V": [-1.5, -1.4, -1.2], "spread": [2.4, 1.8, 1.5]}, "other_reactions": [{"equation": "O–H* + MoO₂Cl₂ → O–MoO₂Cl* + HCl", "doubts": ["Some of these results are doubtful; see the notes after them."], "r²SCAN+rVV10": {"top_eV": 1.17, "reaction_energy_with_the_by_product_in_the_gas_eV": 0.58}, "notes_on_the_results": {"doubts": ["Its saddle wasn't followed down to the reactants and the products.", "The search drew one of the face's own O atoms 2.0 Å up, and the energies include that. No barrier to that was calculated.", "Other bonds changed too, or an inhibitor was pushed up, and the energies include that."]}}], "notes_on_the_results": {"doubts": ["D3's coefficients for Mo switch near these structures, by a step of about 0.09 eV for each such atom, so HSE06-D3(BJ)'s values are less sure."]}}}, "precursor_on_a_layer_with_one_molecule_missing": {"Mo(110)": {"cell": "1.54 nm², with 120 atoms in the slab and its layer, 2×2 k-points and a cutoff of 540 eV", "not_searched": ["No further reaction was searched, since in the learned potential the precursor reacts freely with the face itself."], "whole_molecule": "No adsorbed state in which it stays whole is given.", "fastest_reaction_by_r²SCAN+rVV10_at_400_C": {"equation": "MoO₂Cl₂ → MoO₂Cl* + Cl*", "doubts": ["Some of these results are doubtful; see the notes after them."], "sort": "scission of its Mo–Cl bond", "reaction_energy_eV": {"r²SCAN+rVV10": -5.27, "rev-vdW-DF2": -4.76, "optB88-vdW": -4.79, "spread": "0.51 eV (10%)"}, "vibrations": "from the clean face", "notes_on_the_results": {"doubts": ["No barrier was found on the path to its product, so its rate is an upper limit.", "That nothing hinders its way from the gas is the learned potential's finding alone."]}}, "log10_rate_of_the_fastest_reaction_per_site_per_second": {"r²SCAN+rVV10": [4.2, 4.2, 4.1], "rev-vdW-DF2": [4.2, 4.2, 4.1], "optB88-vdW": [4.2, 4.2, 4.1], "spread": [0.0, 0.0, 0.0]}, "other_reactions": [{"equation": "MoO₂Cl₂ → its products* (Mo–Cl parted)", "doubts": ["Some of these results are doubtful; see the notes after them."], "r²SCAN+rVV10": {"reaction_energy_eV": -5.6}, "notes_on_the_results": {"doubts": ["No barrier was found.", "That nothing hinders its way from the gas is the learned potential's finding alone."]}}], "notes_on_the_results": {"doubts": ["No sound bound state of the whole precursor was found, but a pose reacted as DFT relaxed it."]}}, "SiO₂": {"cell": "1.45 nm², with 157 atoms in the slab and its layer, 1×1 k-points and a cutoff of 540 eV", "doubts": ["Some of these results are doubtful; see the notes after them."], "whole_molecule": {"held_by": "bonding of its Mo to an inhibitor's O and hydrogen bonding of its Cl to the face's H", "shortest_distances_Å": {"its Cl to the face's H": 2.5, "its Mo to an inhibitor's O": 2.11}, "height_of_its_Mo_above_the_undisturbed_layer's_highest_heavy_atom_Å": -2.0, "bader_charge_of_the_bound_molecule_e": -0.11, "binding_energy_eV": {"r²SCAN+rVV10": -1.38, "rev-vdW-DF2": -1.17, "optB88-vdW": -1.42, "HSE06-D3(BJ)": -1.53, "ωB97M-V": -1.48, "spread": "0.36 eV (26%)"}, "vibrations": "estimated", "desorption": {"log10_prefactor_per_second_at_400_C": 18.1, "log10_rate_constant_per_second": {"r²SCAN+rVV10": [5.0, 7.9, 9.8], "rev-vdW-DF2": [7.0, 9.5, 11.1], "optB88-vdW": [4.6, 7.6, 9.5], "HSE06-D3(BJ)": [3.5, 6.7, 8.8], "ωB97M-V": [4.0, 7.1, 9.1], "spread": [3.5, 2.8, 2.3]}}}, "fastest_reaction_by_r²SCAN+rVV10_at_400_C": {"equation": "[C₆H₅O₃P]H* + MoO₂Cl₂ → [C₆H₅O₃P]MoO₂Cl* + HCl, where the inhibitor's group is in square brackets", "doubts": ["Some of these results are doubtful; see the notes after them."], "sort": "an attack at the inhibitor's own O–H", "lengths_at_its_top_Å": {"O–H, parting": 1.11, "H–Cl, forming": 1.66, "Mo–O, forming": 2.24}, "barrier_eV": {"r²SCAN+rVV10": 0.99, "rev-vdW-DF2": 0.94, "optB88-vdW": 0.92, "HSE06-D3(BJ)": 1.08, "ωB97M-V": 1.07, "spread": "0.16 eV (16%)"}, "top_eV": {"r²SCAN+rVV10": -0.39, "rev-vdW-DF2": -0.23, "optB88-vdW": -0.5, "HSE06-D3(BJ)": -0.46, "ωB97M-V": -0.41, "spread": "0.27 eV (69%)"}, "reaction_energy_with_the_by_product_in_the_gas_eV": {"r²SCAN+rVV10": -0.2, "rev-vdW-DF2": -0.1, "optB88-vdW": -0.28, "HSE06-D3(BJ)": -0.31, "ωB97M-V": -0.36, "spread": "0.26 eV (130%)"}, "desorption_barrier_of_the_by_product_eV": {"r²SCAN+rVV10": 0.35, "rev-vdW-DF2": 0.31, "optB88-vdW": 0.4, "HSE06-D3(BJ)": 0.33, "ωB97M-V": 0.26, "spread": "0.14 eV (40%)"}, "vibrations": "calculated and estimated", "log10_prefactor_per_second_at_400_C": 13.2, "notes_on_the_results": {"doubts": ["Its product's acid group has another O that could also bond to the Mo. That chelate wasn't searched for, and may be lower."]}}, "log10_rate_of_the_fastest_reaction_per_site_per_second": {"r²SCAN+rVV10": [2.3, 1.6, 1.2], "rev-vdW-DF2": [0.8, 0.4, 0.2], "optB88-vdW": [3.2, 2.4, 1.8], "HSE06-D3(BJ)": [2.2, 2.1, 1.6], "ωB97M-V": [2.2, 1.8, 1.3], "spread": [2.4, 2.0, 1.6]}, "other_reactions": [{"equation": "O–H* + MoO₂Cl₂ → O–MoO₂Cl* + HCl", "r²SCAN+rVV10": {"top_eV": -0.01, "reaction_energy_with_the_by_product_in_the_gas_eV": 0.0}}], "notes_on_the_results": {"doubts": ["D3's coefficients for Mo switch near these structures, by a step of about 0.12 eV for each such atom, so HSE06-D3(BJ)'s values are less sure."]}}}, "comparison": {"about": "These are calculated steps on ideal slabs, and no forecast of whether or where a film grows, even where the methods agree. A rule that we built on such steps called 22 of 50 published cases of selective deposition rightly (44%), where always saying “no selectivity” gets 25. What follows comes from the same states as the rates above. The precursor's uptake is how often an empty site gains it for at least a second. Where the bound molecule stays that long, every collision is assumed to count, less any that a calculated saddle before that state turns back. Otherwise it's the collisions times the chance of its likeliest reaction that leaves its central atom there. It has a range where a product can fall back or carry that atom off, or where the whole molecule, if it ignored its neighbours, would fill most sites but leaves within a second, as the further step that uses that state up takes a second or no time. Where r²SCAN+rVV10 has a by-product leave within that second, its calculated exit is the further step, and gives no range. By our own criterion the inhibitor stays where a lone molecule takes the layer's form within 100 s at 100 Pa, and then can't return to the gas within a second. A form that loses an H to a metal, or an acidic one to a bare metallic nitride's N or a metal's adsorbed O (whose hop to the metal is assumed), stays instead unless it's over 0.2 eV uphill in free energy, with that H adsorbed or gone as H₂ at 0.1 Pa, and always where we lack the H's energy. The layer is then taken to be complete, unless heat removes one of its molecules, or takes one over the top of a scission on a metal (other than a β hydrogen's), within a second, which may only thin it, and the precursor then has no rate. Nor has it where a form that wouldn't last crosses such a top, or loses one of two fragments other than H, sooner than it returns to the gas. Otherwise, where no form stays the surface is taken to be clean, though a few molecules may still break there, and where only another form does, whose layer wasn't calculated, the precursor has no rate. A layer is full by our own cut-off on what a further molecule gains, and a missing molecule's site is as it was before the inhibitor came. Further bonds, cross-links and reactions of a molecule's leftover ligands are left out, and only a few sorts of loss were searched. A form that has given off a by-product is assumed not to return, though on a hydroxylated oxide it might, by taking a neighbouring OH's proton.", "the_inhibitor's_fate": {"Mo(110)": {"note": "These leave out its decomposition, which has no calculated rate.", "r²SCAN+rVV10": ["stays unless it decomposes", "stays unless it decomposes", "stays unless it decomposes"], "rev-vdW-DF2": ["stays unless it decomposes", "stays unless it decomposes", "stays unless it decomposes"], "optB88-vdW": ["stays unless it decomposes", "stays unless it decomposes", "stays unless it decomposes"]}, "SiO₂": {"r²SCAN+rVV10": ["stays", "stays", "stays unless it decomposes"], "rev-vdW-DF2": ["stays", "stays unless it decomposes", "thins or decomposes"], "optB88-vdW": ["stays", "stays unless it decomposes", "stays unless it decomposes"], "HSE06-D3(BJ)": ["stays", "stays", "stays unless it decomposes"], "ωB97M-V": ["stays", "stays", "stays unless it decomposes"]}}, "at_400_C": {"the inhibitor": "By r²SCAN+rVV10, on Mo(110) the inhibitor stays unless it decomposes, and on SiO₂ it stays. On Mo(110) one more molecule would still lower the free energy, by about 0.6 eV, so a real layer may be denser, and may block better. On Mo(110) no rate is given for the layer's loss by heat or H₂. On SiO₂ no rate is given for the layer's loss by H₂. The film's own surface is like Mo(110), so in this model further doses of the inhibitor would fare on the film as they do there."}}}